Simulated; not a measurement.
{"title": "First ligand exchange, on α-cristobalite SiO₂(101) with 4.9 single silanols per nm²: SbBr₃ binds at O–H and loses Br as HBr", "sort": "first ligand exchange", "process": "Steps of this sort occur in a precursor's half-cycle of atomic layer deposition. These molecules and this surface are one of many combinations that were calculated for comparison, and need not be a working process.", "equation": "O–H* + SbBr₃ → O–SbBr₂* + HBr", "notation": "A star marks what is bound to the surface.", "surface": "α-cristobalite SiO₂(101) with 4.9 single silanols per nm²", "molecules": ["SbBr₃, antimony tribromide", "HBr, hydrogen bromide"], "series": [{"series": "on α-cristobalite SiO₂(101) with 4.9 single silanols per nm²: MBr₃ binds at O–H and loses Br as HBr", "what_changes": "the central atom M", "here": "Sb"}, {"series": "on α-cristobalite SiO₂(101) with 4.9 single silanols per nm²: SbL₃ binds at O–H and loses L as HL", "what_changes": "the ligand L", "here": "Br"}], "method": {"slab": "The slab was cut from the bulk crystal, with two sheets of tetrahedra. Its lowest layers are held at the bulk's places, and their cut bonds are capped with H. Its top was annealed with the learned potential PET-MAD-S 1.6, and r²SCAN+rVV10 then chose among several forms. The cell has r²SCAN+rVV10's own lattice constants. For this record DFT relaxed all but the 40 held atoms of the slab's 112 (Si₃₂H₁₆O₆₄), in a periodic cell of 12.86 by 12.86 Å at 99° (1.63 nm²) that is 25 Å high.", "dft": "Plane-wave PAW DFT in our DFT code, with a cutoff of 540 eV (around which the plane waves fade out), the Γ point alone, Gaussian smearing of 0.01 eV and a dipole correction. Each gas is one molecule in a box, at the same cutoff. Structures were converged on r²SCAN+rVV10's own forces, to 0.03 eV/Å unless a doubt says otherwise, by our optimiser, in which a learned potential only chooses the next point. Each energy is then a single point with a search for lower electronic states, magnetic ones included. The values in HSE06-D3(BJ), rev-vdW-DF2, RPBE and ωB97M-V are such single points on r²SCAN+rVV10's structures, and not those methods' own minima or saddles. RPBE has no dispersion term, so can put a state that dispersion binds, as it does a large adsorbed molecule, far too high.", "search": "Paths were searched with the potential PET-MAD (PET-MAD-S 1.6, learned from r²SCAN without spin), with D3(BJ) added. From 16 choices of reacting atoms it relaxed 224 poses with the bonds half made, tried to climb from 34 of them to saddles, and drove the bonds from 20 other starts, and found 42 paths, repeats included. The choices were of these sorts: at an OH bonded to one Si, with that group's own hydrogen; at an OH bonded to one Si, with the proton of a neighbour, an OH bonded to one Si; at an OH bonded to one Si, with that group's own hydrogen, from a start that also touches an OH bonded to one Si. A second learned potential made 183 further searches for saddles and relaxed 200 poses of the adsorbed gas. 9 of the lowest paths were then tried in DFT. The record gives one that runs downhill from the gas if there is one, and otherwise the lowest, preferring those without side reactions. Each saddle has a negative curvature in DFT, and was followed down on both sides. A lower path, or another reaction altogether, may exist. Any barrier between the gas and the path's start wasn't searched for in DFT.", "clusters": "A value “on a cluster” is the slab's in ωB97M-V, plus the named method's less ωB97M-V's on H4Br3OSbSi, which is cut from each structure around the reacting atoms, with H on its 3 cut bonds. A gas is its own cluster. Those runs are our DFT code's, all-electron and scalar-relativistic, with the functionals in x2c-TZVPPall with added diffuse functions, and with no counterpoise correction. CCSD(T) is on restricted Hartree–Fock orbitals, with a frozen core and frozen natural orbitals, in x2c-TZVPPall, and MP2 adds the step to x2c-QZVPPall with diffuse functions, without extrapolating. Whatever the cluster leaves out, such as most of a molecule's binding by dispersion, stays the hybrid's. As a test of the cut, the change from r²SCAN+rVV10 to ωB97M-V in the barrier differs by 0.01 eV between cluster and slab, or 2% of that value.", "zero_point_terms": "They are harmonic, from the vibrations of 7 atoms at and around the reacting bonds, with all the others held. Each is for r²SCAN+rVV10's own states, and needn't suit a method whose value is between others.", "warnings": "The optimiser's points go through the program's interface for dynamics, which can warn of a trajectory's energy whenever the search jumps to an unrelated structure. A real change of electronic state at a given structure shows against its single point, and is then listed as a doubt."}, "known_errors": ["This sort of step missed our check against measurements. Against 4 measured apparent activation energies, of silanes with silica's OH and of water with Al–CH₃, with zero-point terms added, r²SCAN+rVV10 was off by 0.27 eV on average (31% of their mean size), and too low in 2. On the same structures the error was 0.26 eV (30%) in HSE06-D3(BJ), 0.28 eV (33%) in rev-vdW-DF2, 0.48 eV (56%) in RPBE. Of 5 differences over 0.3 eV between those cases, r²SCAN+rVV10 had the right sign in 3, and was off by 0.45 eV (55%) on average. One reference was measured in supercritical CO₂, and one is our slope through two measured rates. No barrier of a metal precursor, or on a nitride, was checked. As a rough test of energies, one molecule's ligand exchanges in r²SCAN+rVV10 released this share of a whole cycle's measured heat, which includes the film's condensation: 72% for Al₂O₃.", "In 97 random steps of this kind, searched with one potential, a second search with twice the tries found a path more than 0.1 eV lower, or one with no barrier, in 16, where barriers averaged 0.9 eV. Three slower ones hadn't ended, and neither search can find a mechanism that wasn't among its routes.", "On our structures, mostly of non-metals, VASP's single points repeated 133 of r²SCAN+rVV10's barriers to 0.008 eV on average (1% of their mean size), and 159 reaction energies to 0.012 eV (1%). A finer k-mesh moved such values by under 0.01 eV on average (under 1%), and by 0.17 eV at most.", "Energies are electronic ones, extrapolated to no smearing, with no zero-point, thermal or entropy terms and no spin–orbit coupling. They hold for this slab and coverage, and the slab's size wasn't varied for this case."], "doubts": ["Some of these results are doubtful; see the notes after them."], "reacting_bonds": {"site_and_mechanism": "at an OH bonded to one Si, with that group's own hydrogen", "bonds_to_form": ["H109–Br114", "Sb113–O105"], "bonds_to_break": ["O105–H109"], "bonds_free_to_break_or_stay": ["Sb113–Br114"]}, "outcome": "One saddle was found on the path. The path's largest rise is from the adsorbed complex to the products apart.", "values": [{"quantity": "barrier", "definition": "The energy of the saddle less that of the adsorbed complex. The path itself starts 0.60 eV above the latter, and no barrier between those two was calculated.", "eV": {"r²SCAN+rVV10": 0.81, "CCSD(T) on a cluster": 0.9, "HSE06-D3(BJ)": 0.9, "rev-vdW-DF2": 0.8, "RPBE": 1.0, "ωB97M-V": 0.92}, "agreement": "The slab's 4 methods with dispersion span 0.12 eV, or 15% of r²SCAN+rVV10's value.", "zero_point_term_to_add_eV": {"r²SCAN+rVV10": -0.14}}, {"quantity": "saddle's energy from the gas", "definition": "The energy of the saddle less that of the reactants apart. It's negative where the saddle lies below the gas's level.", "eV": {"r²SCAN+rVV10": 0.11, "CCSD(T) on a cluster": 0.18, "HSE06-D3(BJ)": 0.0, "rev-vdW-DF2": 0.17, "RPBE": 1.11, "ωB97M-V": 0.2}, "agreement": "The slab's 4 methods with dispersion span 0.20 eV, or 182% of r²SCAN+rVV10's value. RPBE, without dispersion, has the same sign as r²SCAN+rVV10.", "zero_point_term_to_add_eV": {"r²SCAN+rVV10": -0.14}}, {"quantity": "reverse barrier", "definition": "The energy of the saddle less that of the path's end.", "eV": {"r²SCAN+rVV10": 0.32, "CCSD(T) on a cluster": 0.41, "HSE06-D3(BJ)": 0.36, "rev-vdW-DF2": 0.3, "RPBE": 0.45, "ωB97M-V": 0.42}, "agreement": "The slab's 4 methods with dispersion span 0.12 eV, or 38% of r²SCAN+rVV10's value.", "zero_point_term_to_add_eV": {"r²SCAN+rVV10": -0.05}}, {"quantity": "largest rise", "definition": "Each method's own largest rise from one state to a later one, between the reactants and the products, among the states that it calculated. In r²SCAN+rVV10 it's from the adsorbed complex to the products apart.", "eV": {"r²SCAN+rVV10": 1.06, "CCSD(T) on a cluster": 0.97, "HSE06-D3(BJ)": 1.14, "rev-vdW-DF2": 1.03, "RPBE": 1.11, "ωB97M-V": 0.99}, "agreement": "The slab's 4 methods with dispersion span 0.15 eV, or 14% of r²SCAN+rVV10's value.", "zero_point_term_to_add_eV": {"r²SCAN+rVV10": -0.14}}, {"quantity": "adsorption energy", "definition": "The energy of the adsorbed complex less that of the reactants apart. It's negative where the gas binds, before it reacts. Only places near the reacting sites were searched.", "eV": {"r²SCAN+rVV10": -0.7, "CCSD(T) on a cluster": -0.72, "HSE06-D3(BJ)": -0.9, "rev-vdW-DF2": -0.62, "RPBE": 0.12, "ωB97M-V": -0.72}, "agreement": "The slab's 4 methods with dispersion agree on the sign, and span 0.28 eV, or 40% of r²SCAN+rVV10's value. RPBE, without dispersion, has the opposite sign to r²SCAN+rVV10.", "zero_point_term_to_add_eV": {"r²SCAN+rVV10": 0.01}}, {"quantity": "reaction energy", "definition": "The energy of the products apart less that of the reactants apart. It's negative where the step releases energy. The surface after was relaxed from this path's end, and may not be in its lowest form.", "eV": {"r²SCAN+rVV10": 0.36, "CCSD(T) on a cluster": 0.25, "HSE06-D3(BJ)": 0.25, "rev-vdW-DF2": 0.4, "RPBE": 0.77, "ωB97M-V": 0.27}, "agreement": "The slab's 4 methods with dispersion agree on the sign, and span 0.15 eV, or 42% of r²SCAN+rVV10's value. RPBE, without dispersion, has the same sign as r²SCAN+rVV10.", "zero_point_term_to_add_eV": {"r²SCAN+rVV10": -0.13}}, {"quantity": "reaction energy to the lowest product found", "definition": "The same equation's energy, to the lowest product of a separate search over sites and conformers, which a learned potential proposed and DFT relaxed. No path to that product was calculated. This case's series take this value. Its route or site, before it relaxed: at an OH bonded to one Si, with that group's own hydrogen. In it O98 is bonded to Si74 and Sb113; Sb113 is bonded to O98, Br114 and Br116.", "eV": {"r²SCAN+rVV10": 0.12, "HSE06-D3(BJ)": 0.04, "rev-vdW-DF2": 0.2, "RPBE": 0.68, "ωB97M-V": 0.02}, "agreement": "The slab's 4 methods with dispersion agree on the sign, and span 0.18 eV, or 150% of r²SCAN+rVV10's value. RPBE, without dispersion, has the same sign as r²SCAN+rVV10."}, {"quantity": "reaction energy before anything leaves", "definition": "The energy of the path's end less that of the reactants apart.", "eV": {"r²SCAN+rVV10": -0.21, "CCSD(T) on a cluster": -0.23, "HSE06-D3(BJ)": -0.36, "rev-vdW-DF2": -0.13, "RPBE": 0.66, "ωB97M-V": -0.22}, "agreement": "The slab's 4 methods with dispersion agree on the sign, and span 0.23 eV, or 110% of r²SCAN+rVV10's value. RPBE, without dispersion, has the opposite sign to r²SCAN+rVV10.", "zero_point_term_to_add_eV": {"r²SCAN+rVV10": -0.09}}, {"quantity": "desorption energy of what leaves", "definition": "The energy of the products apart less that of the path's end. It includes the surface's relaxation afterwards, and no barrier to it was searched for.", "eV": {"r²SCAN+rVV10": 0.57, "CCSD(T) on a cluster": 0.48, "HSE06-D3(BJ)": 0.6, "rev-vdW-DF2": 0.53, "RPBE": 0.11, "ωB97M-V": 0.49}, "agreement": "The slab's 4 methods with dispersion agree on the sign, and span 0.11 eV, or 19% of r²SCAN+rVV10's value. RPBE, without dispersion, has the same sign as r²SCAN+rVV10.", "zero_point_term_to_add_eV": {"r²SCAN+rVV10": -0.04}}], "rate_constants": {"about": "log₁₀ of rates in s⁻¹ over one saddle at one site, by harmonic transition-state theory. Each takes its method's energies, and r²SCAN+rVV10's quantum vibrations of the atoms that the zero-point terms cover, with those under 50 cm⁻¹ raised to that. The spread is that of the methods with dispersion. It isn't the whole error, since tunnelling, other paths, anharmonic motion and the other atoms' entropy are left out. None is given where a barrier is too low for the theory, or from a molecule that the method binds by under 3kT. They haven't been checked against measurements, and aren't rates of growth or etching.", "tables": [{"of": "From the gas over the saddle. It's for a free site and an ideal gas at 1 Torr, and holds while adsorbed molecules mostly desorb again. None is given where they would mostly fill the site. The products lie above this saddle, so the whole step can be far slower.", "rates": [{"celsius": 100, "log10_per_second": {"r²SCAN+rVV10": -0.4, "CCSD(T) on a cluster": -1.4, "HSE06-D3(BJ)": 1.0, "rev-vdW-DF2": -1.3, "RPBE": -14.0, "ωB97M-V": -1.7}, "spread_in_decades": 2.7}, {"celsius": 200, "log10_per_second": {"r²SCAN+rVV10": -0.3, "CCSD(T) on a cluster": -1.1, "HSE06-D3(BJ)": 0.8, "rev-vdW-DF2": -1.0, "RPBE": -11.0, "ωB97M-V": -1.3}, "spread_in_decades": 2.1}, {"celsius": 300, "log10_per_second": {"r²SCAN+rVV10": -0.2, "CCSD(T) on a cluster": -0.9, "HSE06-D3(BJ)": 0.7, "rev-vdW-DF2": -0.8, "RPBE": -9.1, "ωB97M-V": -1.1}, "spread_in_decades": 1.8}, {"celsius": 400, "log10_per_second": {"r²SCAN+rVV10": -0.1, "CCSD(T) on a cluster": -0.7, "HSE06-D3(BJ)": 0.6, "rev-vdW-DF2": -0.6, "RPBE": -7.7, "ωB97M-V": -0.9}, "spread_in_decades": 1.5}]}, {"of": "From the adsorbed complex over the saddle. The molecule can desorb instead, so this doesn't rank gases by how readily they react. The products lie above this saddle, so the whole step can be far slower.", "rates": [{"celsius": 100, "log10_per_second": {"r²SCAN+rVV10": 3.4, "CCSD(T) on a cluster": 2.1, "HSE06-D3(BJ)": 2.1, "rev-vdW-DF2": 3.5, "RPBE": null, "ωB97M-V": 1.8}, "spread_in_decades": 1.7}, {"celsius": 200, "log10_per_second": {"r²SCAN+rVV10": 5.3, "CCSD(T) on a cluster": 4.2, "HSE06-D3(BJ)": 4.2, "rev-vdW-DF2": 5.4, "RPBE": null, "ωB97M-V": 4.1}, "spread_in_decades": 1.3}, {"celsius": 300, "log10_per_second": {"r²SCAN+rVV10": 6.5, "CCSD(T) on a cluster": 5.7, "HSE06-D3(BJ)": 5.7, "rev-vdW-DF2": 6.6, "RPBE": null, "ωB97M-V": 5.5}, "spread_in_decades": 1.1}, {"celsius": 400, "log10_per_second": {"r²SCAN+rVV10": 7.4, "CCSD(T) on a cluster": 6.7, "HSE06-D3(BJ)": 6.7, "rev-vdW-DF2": 7.5, "RPBE": null, "ωB97M-V": 6.5}, "spread_in_decades": 1.0}]}, {"of": "Backwards from the path's end over the saddle. The molecule can desorb instead, so this doesn't rank gases by how readily they react.", "rates": [{"celsius": 100, "log10_per_second": {"r²SCAN+rVV10": 8.7, "CCSD(T) on a cluster": 7.5, "HSE06-D3(BJ)": 8.1, "rev-vdW-DF2": 8.9, "RPBE": null, "ωB97M-V": 7.3}, "spread_in_decades": 1.6}, {"celsius": 200, "log10_per_second": {"r²SCAN+rVV10": 9.5, "CCSD(T) on a cluster": 8.5, "HSE06-D3(BJ)": 9.0, "rev-vdW-DF2": 9.6, "RPBE": null, "ωB97M-V": 8.4}, "spread_in_decades": 1.2}, {"celsius": 300, "log10_per_second": {"r²SCAN+rVV10": 10.0, "CCSD(T) on a cluster": 9.2, "HSE06-D3(BJ)": 9.6, "rev-vdW-DF2": 10.1, "RPBE": null, "ωB97M-V": 9.1}, "spread_in_decades": 1.0}, {"celsius": 400, "log10_per_second": {"r²SCAN+rVV10": 10.4, "CCSD(T) on a cluster": 9.7, "HSE06-D3(BJ)": 10.1, "rev-vdW-DF2": 10.5, "RPBE": null, "ωB97M-V": 9.6}, "spread_in_decades": 0.9}]}]}, "states": {"about": "All of these are r²SCAN+rVV10's, unless a key names another method. An atom's number is its place in the cell, and a bonded neighbour is any atom within about 1.3 times the sum of the covalent radii, which at a saddle can be a mere contact. Energies count from the surface before the step, with any arriving gas far away. An imaginary wavenumber is from DFT's curvature along a direction that the optimiser's model gave, so its size is a lower limit. Stiff vibrations are the harmonic ones above 1300 cm⁻¹, of the atoms around the reacting bonds alone. A slab's gap and edges are those of the whole thin slab at its k-points, surface states and underside included, so they aren't the material's own. Where a molecule has no bound empty level, its LUMO is a state of its box. The dipole is the whole cell's, and is positive where its positive end is on top.", "in_order": [{"state": "the surface before the step", "is": "a minimum", "lengths_Å": {"O105–H109": 0.96}, "stiff_vibrations_per_cm": [3805], "bonded_neighbours_Å": {"O105": "H109 0.96, Si81 1.63", "H109": "O105 0.96"}, "bader_charges_e": {"O105": -1.45, "H109": 0.62}, "gap_eV": {"r²SCAN+rVV10": 6.72, "HSE06-D3(BJ)": 7.77}, "band_edges_from_the_vacuum_eV": {"r²SCAN+rVV10": {"highest_filled": -8.31, "lowest_empty": -1.59}, "HSE06-D3(BJ)": {"highest_filled": -9.17, "lowest_empty": -1.4}}, "dipole_e_Å": -0.08}, {"state": "the arriving gas", "is": "a molecule of SbBr₃", "lengths_Å": {"Sb113–Br114": 2.5}, "bonded_neighbours_Å": {"Sb113": "Br115 2.50, Br114 2.50, Br116 2.50", "Br114": "Sb113 2.50"}, "bader_charges_e": {"Sb113": 1.35, "Br114": -0.45}, "homo_lumo_gap_eV": {"r²SCAN+rVV10": 4.56, "HSE06-D3(BJ)": 5.13}}, {"state": "the adsorbed complex", "is": "a minimum off the path, the lowest that was found with the gas whole, which may lie at another site", "energy_eV": -0.7, "lengths_Å": {"Sb113–Br114": 2.5, "Sb113–O100": 2.83, "Sb113–Si76": 3.54}, "stiff_vibrations_per_cm": [3711], "bonded_neighbours_Å": {"Si76": "O52 1.61, O70 1.61, O65 1.61, O100 1.64", "O100": "H104 0.97, Si76 1.64", "Sb113": "Br116 2.49, Br114 2.50, Br115 2.62", "Br114": "Sb113 2.50"}, "bader_charges_e": {"Si76": 3.35, "O100": -1.46, "Sb113": 1.43, "Br114": -0.44, "sum over the atoms from the gas": 0.04}, "gap_eV": {"r²SCAN+rVV10": 4.46, "HSE06-D3(BJ)": 5.07}, "dipole_e_Å": -0.31}, {"state": "the path's start", "is": "a minimum", "energy_eV": -0.1, "lengths_Å": {"H109–Br114": 2.33, "Sb113–O105": 2.24, "O105–H109": 0.98, "Sb113–Br114": 2.8}}, {"state": "the saddle", "is": "a saddle", "energy_eV": 0.11, "lengths_Å": {"H109–Br114": 1.63, "Sb113–O105": 2.05, "O105–H109": 1.3, "Sb113–Br114": 3.38}, "angles_deg": {"O105–H109–Br114": 159, "Sb113–Br114–H109": 47, "H109–O105–Sb113": 96, "Br114–Sb113–O105": 58}, "imaginary_wavenumber_per_cm": 385, "bonded_neighbours_Å": {"O105": "Si81 1.66, Sb113 2.05", "H109": "Br114 1.63", "Sb113": "O105 2.05, Br115 2.50, Br116 2.50", "Br114": "H109 1.63"}, "bader_charges_e": {"O105": -1.43, "H109": 0.45, "Sb113": 1.57, "Br114": -0.5}, "gap_eV": {"r²SCAN+rVV10": 4.17, "HSE06-D3(BJ)": 4.86}, "dipole_e_Å": 0.07}, {"state": "the path's end", "is": "a minimum", "energy_eV": -0.21, "lengths_Å": {"H109–Br114": 1.48, "Sb113–O105": 1.94, "O105–H109": 3.18, "Sb113–Br114": 3.77}, "stiff_vibrations_per_cm": [1904], "bonded_neighbours_Å": {"O105": "Si81 1.62, Sb113 1.94", "H109": "Br114 1.48", "Sb113": "O105 1.94, Br115 2.51, Br116 2.54", "Br114": "H109 1.48"}, "bader_charges_e": {"O105": -1.48, "H109": 0.32, "Sb113": 1.6, "Br114": -0.34}, "gap_eV": {"r²SCAN+rVV10": 4.59, "HSE06-D3(BJ)": 5.25}, "dipole_e_Å": 0.07}, {"state": "the surface after the step", "is": "a minimum", "lengths_Å": {"Sb113–O105": 1.93}, "bonded_neighbours_Å": {"O105": "Si81 1.62, Sb113 1.93", "Sb113": "O105 1.93, Br115 2.50, Br116 2.53"}, "bader_charges_e": {"O105": -1.47, "Sb113": 1.59}, "gap_eV": {"r²SCAN+rVV10": 4.72, "HSE06-D3(BJ)": 5.37}, "band_edges_from_the_vacuum_eV": {"r²SCAN+rVV10": {"highest_filled": -7.26, "lowest_empty": -2.55}, "HSE06-D3(BJ)": {"highest_filled": -7.7, "lowest_empty": -2.33}}, "dipole_e_Å": 0.3}, {"state": "the leaving gas", "is": "a molecule of HBr", "lengths_Å": {"H109–Br114": 1.42}, "stiff_vibrations_per_cm": [2637], "bonded_neighbours_Å": {"H109": "Br114 1.42", "Br114": "H109 1.42"}, "bader_charges_e": {"H109": 0.13, "Br114": -0.13}, "homo_lumo_gap_eV": {"r²SCAN+rVV10": 6.8, "HSE06-D3(BJ)": 7.32}}]}, "structures": {"about": "Positions in Å of the reacting groups and the atoms that hold them, with the vacuum along +z. The slab is periodic in its plane, so two bonded atoms may be printed a cell apart. The minima and saddles are r²SCAN+rVV10's.", "the path's start": "Si81 5.08 12.28 12.70; O105 5.01 11.55 14.21; H109 4.39 10.80 14.33; Sb113 5.29 12.23 16.33; Br114 3.23 10.34 16.29; Br115 7.76 12.30 15.63; Br116 4.36 14.46 15.53", "the saddle": "Si81 5.08 12.28 12.76; O105 5.02 11.67 14.30; H109 4.14 10.85 14.81; Sb113 5.63 12.47 16.09; Br114 3.21 10.12 15.93; Br115 8.06 12.62 15.51; Br116 4.88 14.79 15.52", "the path's end": "Si81 5.06 12.34 12.76; O105 4.94 11.60 14.20; H109 4.06 8.62 14.90; Sb113 5.16 12.20 16.04; Br114 3.06 9.06 15.90; Br115 7.61 12.70 15.92; Br116 4.27 14.54 15.67"}, "notes_on_the_results": {"doubts": ["The path's start lies 0.60 eV above the adsorbed complex. No path up to it was converged, so a higher saddle may lie there. Or a much easier way may start from that complex."]}, "run_times": ["search for the step's paths with the learned potential PET-MAD and D3(BJ) (116 atoms): 7,471 s on 16 vCPUs (AMD EPYC).", "first guesses at the step's saddles with the learned potential PET-MAD and D3(BJ) (116 atoms): 761 s on 16 vCPUs (AMD EPYC).", "searches for saddles and their ends with a learned potential, and not DFT, 3 runs (116 atoms): 43 to 89 s each on one shared H100.", "turning groups about their bonds, with no energies: 2 s on 4 vCPUs (AMD EPYC).", "relaxations with a learned potential, and not DFT, 2 runs (114 to 116 atoms): 14 to 40 s each on one shared H100.", "checks of the proposed structures with the learned potential PET-MAD and D3(BJ), 2 runs (116 atoms): 50 to 871 s each on 8 vCPUs (AMD EPYC, Intel Xeon).", "r²SCAN+rVV10 relaxation in our DFT code, with the learned potential PET-MAD choosing the steps, 10 runs (112 to 116 atoms): 32 to 150 s each on 16 vCPUs (AMD EPYC, Intel Xeon).", "r²SCAN+rVV10 single point in our DFT code, with a search for lower electronic states, 13 runs (112 to 116 atoms): 43 to 196 s each on 16 vCPUs (AMD EPYC, Intel Xeon, Intel Xeon 6975P-C).", "r²SCAN+rVV10 relaxation of a molecule in our DFT code, with the learned potential PET-MAD choosing the steps, 2 runs (2 to 4 atoms): 13 to 43 s each on 8 vCPUs (AMD EPYC, Intel Xeon).", "r²SCAN+rVV10 single point of a molecule in our DFT code, with a search for lower electronic states, 2 runs (2 to 4 atoms): 22 to 24 s each on 8 vCPUs (AMD EPYC 9755).", "r²SCAN+rVV10 search for saddles and their ends in our DFT code, with the learned potential PET-MAD choosing the steps (116 atoms): 1,042 s on 16 vCPUs (AMD EPYC).", "search for the lowest product with the learned potential PET-MAD and D3(BJ) (116 atoms): 352 s on 16 vCPUs (Intel Xeon).", "rev-vdW-DF2 single point in our DFT code, with a search for lower electronic states, 2 runs (112 to 114 atoms): 30 to 57 s each on 16 vCPUs (AMD EPYC, Intel Xeon 6975P-C).", "RPBE single point in our DFT code, with a search for lower electronic states, 2 runs (112 to 114 atoms): 18 to 34 s each on 16 vCPUs (AMD EPYC, AMD EPYC 9755).", "HSE06-D3(BJ) single point in our DFT code, with a search for lower electronic states (114 atoms): 14 s on one H100.", "ωB97M-V single point in our DFT code, with a search for lower electronic states (114 atoms): 34 s on one H100.", "rev-vdW-DF2 single point of a molecule in our DFT code, with a search for lower electronic states, 2 runs (2 to 4 atoms): 18 s each on 8 vCPUs (AMD EPYC 9755, Intel Xeon).", "RPBE single point of a molecule in our DFT code, with a search for lower electronic states, 2 runs (2 to 4 atoms): 7 to 24 s each on 8 vCPUs (AMD EPYC, AMD EPYC 9755).", "HSE06-D3(BJ) single point of a molecule in our DFT code, with a search for lower electronic states, 2 runs (2 to 4 atoms): 15 to 20 s each on 8 vCPUs (AMD EPYC 9755).", "ωB97M-V single point of a molecule in our DFT code, with a search for lower electronic states, 2 runs (2 to 4 atoms): 42 to 67 s each on 8 vCPUs (AMD EPYC, AMD EPYC 9755).", "HSE06-D3(BJ) single point in our DFT code, with a search for lower electronic states (112 atoms): 16 s on one H200.", "ωB97M-V single point in our DFT code, with a search for lower electronic states (112 atoms): 26 s on one H200.", "rev-vdW-DF2 single points on 4 structures in our DFT code, with a search for lower electronic states (116 atoms): 243 s on 16 vCPUs (AMD EPYC 9755).", "RPBE single points on 4 structures in our DFT code, with a search for lower electronic states (116 atoms): 145 s on 16 vCPUs (AMD EPYC 9755).", "HSE06-D3(BJ) single points on 4 structures in our DFT code, with a search for lower electronic states (116 atoms): 64 s on one H100.", "ωB97M-V single points on 4 structures in our DFT code, with a search for lower electronic states (116 atoms): 108 s on one H100.", "r²SCAN+rVV10 force constants by finite differences in our DFT code, 5 runs (112 to 116 atoms): 131 to 742 s each on 16 vCPUs (AMD EPYC, AMD EPYC 9755, Intel Xeon).", "r²SCAN+rVV10 force constants by finite differences in our DFT code, 2 runs (2 to 4 atoms): 46 to 97 s each on 8 vCPUs (AMD EPYC, AMD EPYC 9755).", "single points of a molecule or a capped cluster in HSE06-D3(BJ), ωB97M-V, r²SCAN+rVV10, in a triple-zeta basis, in our DFT code, 7 runs (2 to 10 atoms): 3 to 17 s each on 8 vCPUs (AMD EPYC, AMD EPYC 9755).", "CCSD(T) of a molecule or a capped cluster in a triple-zeta basis, with MP2 in a quadruple-zeta one, in our DFT code, 2 runs (2 to 6 atoms): 3 to 6 s each on 8 vCPUs (AMD EPYC, AMD EPYC 9755).", "CCSD(T) of a molecule or a capped cluster in a triple-zeta basis, with MP2 in a quadruple-zeta one, in our DFT code, 5 runs (4 to 10 atoms): 34 to 129 s each on 16 vCPUs (AMD EPYC 9755, Intel Xeon)."]}